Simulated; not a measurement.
{"formula": "ScMg3", "space_group": "Pm-3m", "property": "orbital make-up of the electronic states", "method": {"name": "r²SCAN, with Löwdin's projections of the states", "program": "our DFT code", "known_error": "In our tests on 61 crystals, our DFT code and VASP agreed within 0.05 eV on a centre and 1 point on a share nine times in ten, but another choice of orbitals often changes a share by 10 to 60% of itself, and typically moves a centre by 0.1 eV, or by 0.3 for an early metal's d and 0.7 for a metal's p."}, "notes": ["Our DFT code projects the states on free atoms' orbitals, made orthogonal by Löwdin's method, and our own script averages over energy, so counts and shares are approximate.", "A shell's centre is the mean energy of the middle 80% of its filled states, over all its element's atoms, and its marks are the means around their 10% and 90% points. Its count includes its share of the bonds, so a formally empty shell has one too.", "Energies are from the Fermi level, and states are counted down to −17 eV. A shell may have gaps between its marks, so its centre is a mean and needn't be a level. Weight in a distant band can pull a mark far out, and the centre too.", "Densities of states are of both spins, and are converged to about 5%, except beside narrow peaks and in dips. Those at the Fermi level are averaged over about 0.1 eV, so beside a steep edge they take in its tail.", "The rest of the states lies in shells that aren't named, such as most elements' outer s, or in no orbital, as between the atoms. Most metals' empty p shells aren't projected on, so their neighbours' counts and shares take in part of that weight.", "The d shell of Sc is wide enough to take in part of the neighbours' states, so its weight in the filled states and at the Fermi level can be too high."], "caution": "The crystal's structure or ground state is in some doubt; see the notes after the results.", "structure": {"cell": {"a": 4.507}, "sites": [["Sc", "1a", 0, 0, 0], ["Mg", "3c", 0, 0.5, 0.5]], "relaxed_in": "r²SCAN", "starting_structure": "a calculated one from the Materials Project"}, "values": {"filled_shells": {"Sc 3d": {"electrons_per_atom": 2.3, "centre_eV": -0.82, "lower_mark_eV": -2.5, "upper_mark_eV": -0.1}}, "states_at_the_fermi_level_per_eV_per_atom": 0.97, "mean_states_per_eV_per_atom_in_ranges_from_the_fermi_level": {"−1.5 to 0 eV": 0.65, "−0.3 to 0 eV": 0.88, "0 to 0.3 eV": 0.52, "0 to 1.5 eV": 0.57}, "shares_at_the_fermi_level_percent": {"Sc 3d": 67, "the rest": 33}, "states_at_the_fermi_level_per_eV_per_atom_of_its_element": {"Sc 3d": 2.6}}, "ground_state": {"method": "r²SCAN", "program": "our DFT code", "energy_above_hull_meV_per_atom": 0, "magnetic_order": "antiferromagnetic"}, "notes_on_the_results": {"notes": ["Within 1.5 eV of the Fermi level the density of states, per eV and atom and averaged over about 0.1 eV, is highest (0.97) at the Fermi level. It stays above half of that from −0.97 to +0.13 eV. Within 1.5 eV of the Fermi level it is lowest (0.30) at +0.25 eV.", "The remaining notes are on the crystal's structure and ground state.", "Only some starts reach its moments, and DFT often gives such a metal moments that the real one lacks, so this one's may not be real."]}, "run_times": {"this_property": ["Our DFT code, r²SCAN single point with density of states (8 atoms, 7×7×7 k-mesh, 13×13×13 k-mesh for the density of states, spin-polarised): 13 s on 16 vCPUs (AMD EPYC)."]}}